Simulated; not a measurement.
{"material": "amorphous Zn₅₅Al₂₆In₁₃Si₆ oxide", "nominal_atomic_percent": {"Al": 11.53, "In": 5.76, "O": 55.65, "Si": 2.66, "Zn": 24.39}, "how_its_cells_were_made": "The learned potential PET-MAD-S 1.6 cooled 6 melts of about 102 atoms (starting temperature 3000 to 3400 K) at 66 to 76 K/ps, with its pressure corrected to DFT's, to 45% of their starting temperature, and then to 300 K in a few ps. VASP, in r²SCAN+rVV10 without spin, then relaxed each glass's atoms and volume at 0 K. Springs kept the hot anions from pairing. So fast a quench leaves more disorder than a real glass has, and the composition may really crystallise or unmix.", "cell": "Number 4 of 6. One cell's values scatter about the glass's.", "atoms_in_the_cell": {"Al": 12, "In": 6, "O": 58, "Si": 3, "Zn": 25}, "structure": {"method": "A learned potential's quench, last relaxed in r²SCAN+rVV10 by our DFT code.", "cubic_cell_side_angstrom": 10.749, "positions_angstrom": {"Al": [[7.41, 8.22, 8.3], [7.73, 0.63, 3.43], [7.87, 0.63, 8.64], [7.18, 4.45, 3.45], [3.22, 10.09, 1.27], [5.27, 1.44, 10.36], [1.92, 9.28, 4.2], [9.71, 4.05, 2.77], [1.32, 7.95, 10.45], [10.01, 10.46, 7.6], [2.96, 2.75, 8.72], [4.78, 8.78, 6.5]], "In": [[8.15, 5.01, 8.72], [6.7, 9.89, 0.69], [10.32, 1.18, 4.64], [1.94, 4.55, 3.16], [10.11, 4.28, 5.81], [4.61, 6.05, 4.48]], "O": [[4.06, 1.53, 3.53], [3.75, 3.97, 4.25], [5.11, 6.31, 0.35], [1.39, 0.13, 4.72], [6.4, 8.62, 9.73], [1.89, 6.37, 0.45], [7.81, 6.55, 0.7], [0.65, 9.61, 10.68], [10.43, 7.29, 0.42], [0.13, 5.22, 2.35], [6.44, 8.97, 7.0], [1.41, 7.4, 8.71], [7.18, 0.79, 1.83], [3.88, 8.14, 7.94], [2.13, 8.29, 5.66], [3.2, 9.55, 2.98], [6.04, 8.23, 1.9], [6.54, 10.37, 4.26], [10.06, 1.38, 0.58], [0.2, 2.41, 6.3], [1.29, 4.98, 5.15], [4.07, 10.39, 6.17], [0.09, 2.76, 3.28], [4.95, 8.03, 4.92], [6.14, 3.08, 3.36], [6.44, 5.18, 5.15], [8.61, 9.08, 0.63], [8.49, 3.8, 7.04], [3.04, 6.36, 3.13], [6.91, 0.99, 7.24], [4.74, 10.72, 0.53], [8.2, 7.75, 4.33], [2.26, 0.78, 1.11], [4.95, 2.87, 0.52], [2.88, 2.47, 6.99], [3.94, 5.57, 6.58], [6.24, 5.78, 2.68], [3.07, 8.61, 0.24], [8.84, 7.29, 9.21], [9.38, 10.57, 3.13], [8.3, 1.79, 4.62], [3.15, 4.5, 9.2], [9.52, 10.21, 5.91], [6.98, 1.06, 10.05], [7.22, 6.55, 7.51], [0.57, 8.25, 3.57], [1.02, 10.47, 7.82], [8.83, 4.68, 4.18], [1.38, 2.43, 9.43], [9.51, 1.21, 8.44], [10.05, 6.39, 6.39], [8.55, 9.7, 8.36], [2.17, 3.5, 1.4], [6.22, 4.32, 8.82], [10.24, 4.68, 9.07], [5.36, 2.53, 5.77], [8.25, 3.76, 1.88], [4.27, 1.58, 8.95]], "Si": [[4.88, 2.75, 4.25], [8.9, 7.6, 0.07], [6.33, 6.71, 1.37]], "Zn": [[3.07, 6.26, 8.17], [0.94, 0.63, 10.01], [7.99, 6.46, 5.68], [2.78, 4.08, 6.05], [3.5, 6.88, 1.37], [4.88, 1.17, 7.11], [1.59, 4.56, 10.57], [8.24, 2.1, 0.91], [4.51, 10.51, 4.21], [10.51, 2.84, 8.3], [0.49, 7.01, 2.14], [1.86, 0.97, 6.4], [10.03, 10.27, 1.24], [4.96, 4.5, 10.26], [2.05, 8.9, 7.48], [10.52, 6.49, 8.27], [0.88, 6.9, 5.32], [7.34, 2.59, 6.12], [6.52, 8.41, 3.83], [0.81, 2.04, 1.59], [9.6, 8.97, 4.27], [3.61, 2.17, 1.71], [7.48, 10.27, 6.02], [5.8, 5.08, 7.07], [4.55, 8.43, 9.73]]}}, "density": {"method": "The volume that VASP's r²SCAN+rVV10 gave after the learned potential's quench.", "known_error": "It was 4% from the measured density (root mean square) in 45 oxide glasses and dense films.", "g_per_cm3": 4.89}, "thermal_conductivity": {"method": "Calculated by the harmonic theory of Allen and Feldman, in r²SCAN+rVV10 without spin, by our plane-wave PAW DFT code. That relaxed the cell's atoms again at its volume, to 0.003 eV/Å, and found its force constants by perturbation theory, at 500 eV and Γ. They were interpolated to 4×4×4 wavevectors, with the long-ranged forces of the Born charges. A mode's diffusivity sums its couplings to the others by the heat flux, and we gave that sum's delta function a Gaussian's standard deviation of 1.1 meV, which is four spacings of the lower half of the modes. The modes have Bose–Einstein statistics, and the structure is frozen at every temperature. Anharmonicity, the long free paths of sound waves, any electrons' heat and a film's interfaces are left out.", "known_error": "It usually reads low, and it failed its check on films. For about 55 bulk oxide glasses at room temperature, it gave a median 0.8 of the measured value, and 0.65 to 1.1 for eight in ten. About a quarter of those were measured as diffusivities, which we multiplied by our own heat capacities. For 19 oxide and nitride films the median was 0.8 too, but that range was 0.5 to 1.6, and it predicted the changes between one laboratory's films no better than assuming none. In–Zn and In–Ga–Zn oxides read 0.45 to 0.75, and no oxide of Hf or Zr could be checked. Other temperatures are nearly unchecked, and the cold values can be much lower still, as Si₃N₄'s was at 100 K.", "cautions": ["Some of these results are doubtful; see the notes after them."], "at_300_k_w_per_m_k": 0.758, "along_x_y_and_z_at_300_k_w_per_m_k": [0.839, 0.724, 0.71], "by_temperature_w_per_m_k": {"100 K": 0.42, "150 K": 0.555, "200 K": 0.648, "250 K": 0.712, "300 K": 0.758, "400 K": 0.814, "500 K": 0.845, "600 K": 0.863}, "notes_on_the_results": {"cautions": ["In this cell, some interpolated modes away from Γ are imaginary, and are left out."]}}, "dielectric_response": {"method": "Perturbation theory in r²SCAN+rVV10 by our DFT code, on a shifted 2×2×2 mesh, with the ions' part from the harmonic modes at Γ. One soft mode can dominate that part in a cell.", "known_error": "These weren't themselves checked against measurements. In 356 oxide cells both constants were a median 2% above those of a method in VASP, whose static constant erred by about 25% against measured oxides. That one was 1.6 to 1.8 times too high for five of nine films with much La or Zr, and only 0.4 to 0.6 of the four highest measured constants, those of Nb₂O₅, SrTa₂O₆, LaLuO₃ and a bismuth borate.", "electronic_dielectric_constant": 3.58, "static_dielectric_constant": 13.7, "mean_born_charges_e": {"Al": 2.72, "In": 3.07, "O": -1.95, "Si": 3.27, "Zn": 2.09}}, "run_times": ["r²SCAN+rVV10 relaxation, perturbation theory with a field and Allen–Feldman sums in our DFT code (104 atoms): 540 s on 16 vCPUs (AMD EPYC)."]}